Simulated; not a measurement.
{"material": "amorphous Ge₄₄As₈Se₃₁Te₁₇", "nominal_atomic_percent": {"As": 8.0, "Ge": 44.0, "Se": 31.0, "Te": 17.0}, "how_its_cells_were_made": "A learned potential (a NEP) cooled 6 melts of about 100 atoms (starting temperature 1200 K) at 0.7 K/ps, under 0.3 GPa, and another, PET-MAD, annealed them. VASP, in r²SCAN+rVV10 without spin, then relaxed each glass's atoms and volume at 0 K. The melts were cooled under a load, which was chosen to bring six trial glasses near their measured densities. So fast a quench leaves more disorder than a real glass has, and the composition may really crystallise or unmix.", "cell": "Number 6 of 6. One cell's values scatter about the glass's.", "atoms_in_the_cell": {"As": 8, "Ge": 44, "Se": 31, "Te": 17}, "structure": {"method": "A learned potential's quench, last relaxed in r²SCAN+rVV10 by our DFT code.", "cubic_cell_side_angstrom": 14.08, "positions_angstrom": {"As": [[7.02, 4.67, 9.78], [11.73, 1.69, 5.01], [10.33, 10.36, 9.59], [11.64, 10.86, 7.61], [7.38, 3.52, 7.62], [9.54, 2.41, 8.1], [12.47, 5.68, 12.09], [12.04, 0.55, 9.83]], "Ge": [[9.54, 1.13, 6.02], [8.48, 11.39, 12.43], [2.33, 9.66, 3.41], [7.3, 7.18, 5.9], [4.78, 3.92, 1.84], [4.18, 12.84, 0.71], [0.12, 9.12, 5.93], [10.86, 7.53, 12.36], [5.95, 0.35, 11.25], [5.88, 7.66, 7.84], [4.1, 11.42, 12.54], [0.95, 6.85, 5.47], [8.75, 5.56, 7.12], [8.15, 10.38, 8.48], [13.18, 1.9, 1.53], [13.71, 11.27, 8.99], [6.94, 11.98, 1.84], [13.51, 2.54, 10.64], [2.42, 3.51, 7.99], [11.18, 8.07, 9.95], [4.1, 12.84, 8.37], [7.65, 12.88, 8.1], [7.76, 3.54, 3.72], [0.97, 13.18, 11.93], [0.65, 13.8, 4.0], [9.05, 6.35, 9.6], [5.88, 10.46, 5.64], [1.74, 13.5, 0.21], [12.12, 6.13, 8.41], [9.55, 9.85, 1.39], [9.56, 5.23, 0.76], [13.13, 6.75, 2.68], [0.09, 14.05, 8.26], [2.79, 2.48, 2.52], [10.55, 6.47, 2.7], [2.73, 12.64, 4.8], [2.88, 4.85, 12.67], [1.87, 8.15, 10.59], [4.66, 6.24, 0.82], [0.56, 6.33, 9.41], [9.46, 0.26, 9.47], [5.44, 7.28, 4.01], [3.24, 8.23, 0.01], [11.72, 4.35, 13.93]], "Se": [[5.01, 5.75, 8.98], [12.03, 8.63, 6.77], [6.64, 7.01, 1.86], [11.85, 2.02, 13.49], [1.48, 7.01, 12.84], [5.76, 10.14, 3.33], [6.19, 12.03, 11.21], [5.17, 5.73, 12.6], [13.94, 10.09, 3.82], [2.47, 0.02, 6.88], [9.46, 12.87, 6.41], [2.13, 6.07, 7.39], [5.77, 12.74, 6.28], [6.86, 8.81, 9.71], [1.34, 10.38, 7.51], [9.53, 12.04, 2.31], [4.27, 9.21, 6.89], [2.03, 10.06, 0.95], [4.99, 1.02, 9.21], [8.14, 9.54, 6.15], [13.55, 4.59, 1.38], [9.45, 8.5, 3.32], [7.71, 1.3, 4.53], [1.38, 0.9, 10.42], [2.36, 11.62, 10.79], [13.09, 5.63, 4.94], [11.06, 1.6, 2.74], [4.68, 9.09, 12.38], [8.73, 6.67, 13.08], [1.8, 4.37, 10.36], [7.41, 10.0, 0.23]], "Te": [[12.43, 12.76, 11.5], [8.35, 1.38, 11.72], [10.87, 4.41, 10.36], [7.88, 3.28, 1.1], [11.61, 9.53, 13.92], [12.67, 13.34, 5.52], [4.16, 0.34, 3.28], [2.24, 6.78, 3.24], [13.58, 9.36, 10.94], [13.84, 2.74, 7.85], [4.73, 1.09, 13.44], [9.94, 4.74, 4.71], [5.35, 4.41, 4.44], [13.61, 13.09, 1.62], [9.0, 13.61, 13.93], [1.53, 2.07, 0.15], [0.74, 2.38, 4.15]]}}, "density": {"method": "The volume that VASP's r²SCAN+rVV10 gave after the learned potential's quench.", "known_error": "It was about 4% under the measured density in 32 chalcogenide glasses and films.", "g_per_cm3": 5.0}, "thermal_conductivity": {"method": "Calculated by the harmonic theory of Allen and Feldman, in r²SCAN+rVV10 without spin, by our plane-wave PAW DFT code. That relaxed the cell's atoms again at its volume, to 0.003 eV/Å, and found its force constants by perturbation theory, at 300 eV and Γ. They were interpolated to 4×4×4 wavevectors. The long-ranged forces of the Born charges are left out in this cell, where the filled and empty levels at that k-point, which may be a defect's, lie within 0.5 eV, and the levels there are smeared by 0.05 eV. A mode's diffusivity sums its couplings to the others by the heat flux, and we gave that sum's delta function a Gaussian's standard deviation of 0.39 meV, which is four spacings of the lower half of the modes. The modes have Bose–Einstein statistics, and the structure is frozen at every temperature. Anharmonicity, the long free paths of sound waves, any electrons' heat and a film's interfaces are left out.", "known_error": "It usually reads low, and it failed its check on changes. For about 35 chalcogenide glasses and films at room temperature, it gave a median of about 0.75 of the measured value, and 0.6 to 1.15 for eight in ten. Most bulk selenides read about 0.7, as did Ge₂Sb₂Te₅, the best-measured film, while one laboratory's films and two Te-rich glasses mostly read high. It followed the changes among bulk Ge–Ga–Se glasses, but among like tellurides it did worse than assuming none. Other temperatures are unchecked, and many such glasses soften or crystallise below 600 K.", "at_300_k_w_per_m_k": 0.176, "along_x_y_and_z_at_300_k_w_per_m_k": [0.166, 0.17, 0.193], "by_temperature_w_per_m_k": {"100 K": 0.16, "150 K": 0.169, "200 K": 0.173, "250 K": 0.175, "300 K": 0.176, "400 K": 0.177, "500 K": 0.178, "600 K": 0.178}}, "run_times": ["r²SCAN+rVV10 relaxation, perturbation theory and Allen–Feldman sums in our DFT code (100 atoms): 1,000 s on 16 vCPUs (AMD EPYC)."]}